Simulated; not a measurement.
{"formula": "C14H15N3", "space_group": "P-1", "property": "relaxed structure and formation energy", "method": {"name": "r²SCAN+rVV10", "program": "dft", "known_error": "On molecular and organic crystals with hydrogen in our tests, none with a Hubbard U, it put 14 formation energies 0.1 eV per atom below their measured enthalpies, and made volumes 5% too small, on average. Its competing phases and elements may have used any of our builds. Put on one zero, their energies agreed within 0.13 meV per atom in nine of ten, but about one magnetic run in fifty ended in another state."}, "notes": ["The hull is built from a list of measured and predicted phases of these elements, in the same method. Most of those were relaxed by a learned potential and then loosely by DFT, which in a few left the potential's cell as it was.", "The formation energy leaves out zero-point energy, which matters with so much hydrogen.", "The cohesive energy is relative to free atoms, and not to free molecules.", "An organic compound can lie far above the hull and still keep, since its bonds change only over high barriers.", "The groups are judged by their atoms' distances, and leave out bonds to metals.", "A label such as C1 counts that element's sites, in the structure's order.", "The formation energy is relative to graphite, H₂ molecules and N₂ molecules.", "Our list of phases has no other structure of this formula, so none was compared."], "caution": "Some of these results are doubtful; see the notes after them.", "values": {"formation_energy_eV_per_atom": 0.02, "energy_above_hull_meV_per_atom": 217, "cohesive_energy_eV_per_atom": 4.9, "band_gap_eV": 1.23, "gap_is_direct": false, "least_direct_gap_eV": 1.28, "density_g_per_cm3": 1.3, "volume_Å3_per_atom": 8.96, "magnetic_order": "none", "covalent_groups_of_non_metals_per_formula_unit": {"C14H15N3": 1}, "dimensions_of_bonding": 0, "is_polar": false, "nearest_neighbours_Å": {"C–H": 1.08, "C–N": 1.16, "C–C": 1.37}, "neighbours": {"C1 and C5": "1 N at 1.16 Å and 1 C at 1.42 Å (N–C–C 178 to 179°)", "C2 and C8": "2 H at 1.09 Å (105 to 106° apart), 1 N at 1.46 Å and 1 C at 1.52 Å (N–C–C 114 to 115°)", "C3 and C12": "3 H at 1.09 Å and 1 C at 1.52 Å", "C4 and C11": "3 C at 1.37 to 1.44 Å", "C6, C7, C10, C13 and C14": "1 H at 1.08 to 1.09 Å and 2 C at 1.37 to 1.44 Å (C–C–C 119 to 131°)", "C9": "1 N at 1.37 Å and 2 C at 1.41 and 1.42 Å", "H1, H2, H3, H4, H5, H6, H7, H8, H9, H10, H11, H12, H13, H14 and H15": "1 C at 1.08 to 1.09 Å", "N1 and N2": "1 C at 1.16 Å", "N3": "3 C (1 at 1.37 and 2 at 1.46 Å)"}, "lowest_mixture_of_other_formulas": [{"formula": "C", "share_of_atoms": 0.391}, {"formula": "NH3", "space_group": "P2_13", "share_of_atoms": 0.375, "formation_energy_eV_per_atom": -0.365, "structure_is_from": "the Materials Project"}, {"formula": "CH4", "space_group": "I-43m", "share_of_atoms": 0.234, "formation_energy_eV_per_atom": -0.258, "structure_is_from": "the Materials Project"}], "energy_above_that_mixture_meV_per_atom": 217}, "structure": {"cell": {"a": 8.031, "b": 9.063, "c": 9.695, "alpha": 63.62, "beta": 65.31, "gamma": 76.9}, "sites": [["C", "2i", 0.001, 0.0972, 0.1749], ["C", "2i", 0.0454, 0.4293, 0.7227], ["C", "2i", 0.0813, 0.6115, 0.6174], ["C", "2i", 0.1569, -0.0002, 0.2061], ["C", "2i", 0.1999, 0.0098, 0.3295], ["C", "2i", 0.2561, 0.9097, 0.1128], ["C", "2i", 0.2612, 0.3978, 0.906], ["C", "2i", 0.2723, 0.2382, 0.6035], ["C", "2i", 0.3149, 0.3111, 0.8018], ["C", "2i", 0.3596, 0.3769, 1.0019], ["C", "2i", 0.4209, 0.8066, 0.1125], ["C", "2i", 0.4127, 0.3318, 0.4351], ["C", "2i", 0.4828, 0.7257, 0.0039], ["C", "2i", 0.479, 0.2127, 0.7911], ["H", "2i", 0.0484, 0.3158, 0.3761], ["H", "2i", -0.0353, 0.3876, 0.6808], ["H", "2i", -0.0375, 0.41, 0.8516], ["H", "2i", 0.1563, 0.6594, 0.6589], ["H", "2i", 0.162, 0.632, 0.4881], ["H", "2i", 0.1417, 0.4819, 0.912], ["H", "2i", 0.1513, 0.221, 0.5893], ["H", "2i", 0.2008, 0.9167, 0.025], ["H", "2i", 0.3132, 0.4433, 0.0819], ["H", "2i", 0.3273, 0.1139, 0.6604], ["H", "2i", 0.3526, 0.4476, 0.3666], ["H", "2i", 0.406, 0.7428, 0.9284], ["H", "2i", 0.4722, 0.8503, 0.2913], ["H", "2i", 0.4719, 0.6384, 0.5518], ["H", "2i", 0.466, 0.2567, 0.362], ["N", "2i", 0.1239, 0.8229, 0.8549], ["N", "2i", 0.2321, 0.0191, 0.4311], ["N", "2i", 0.2097, 0.3202, 0.7178]], "relaxed_in": "r²SCAN+rVV10", "before_relaxation": {"source": "a measured one from the Crystallography Open Database", "space_group": "P-1", "cell": {"a": 8.716, "b": 9.251, "c": 9.884, "alpha": 63.31, "beta": 64.43, "gamma": 72.77}, "sites": [["C", "2i", 0.005, 0.0967, 0.164], ["C", "2i", 0.0774, 0.4159, 0.7141], ["C", "2i", 0.0996, 0.5875, 0.6039], ["C", "2i", 0.1574, 0.0022, 0.1962], ["C", "2i", 0.1884, 0.0204, 0.3185], ["C", "2i", 0.2599, 0.9083, 0.1108], ["C", "2i", 0.2729, 0.3985, 0.8946], ["C", "2i", 0.3095, 0.2189, 0.6045], ["C", "2i", 0.3347, 0.3074, 0.795], ["C", "2i", 0.3587, 0.3832, 0.9891], ["C", "2i", 0.4207, 0.8052, 0.1137], ["C", "2i", 0.4388, 0.2953, 0.4434], ["C", "2i", 0.4901, 0.7181, 0.0117], ["C", "2i", 0.4916, 0.2091, 0.7907], ["H", "2i", 0.0106, 0.3501, 0.3938], ["H", "2i", 0.0121, 0.3742, 0.684], ["H", "2i", 0.0122, 0.4119, 0.8236], ["H", "2i", 0.1565, 0.6321, 0.6381], ["H", "2i", 0.1674, 0.5919, 0.4959], ["H", "2i", 0.1721, 0.4702, 0.8961], ["H", "2i", 0.2143, 0.2035, 0.5882], ["H", "2i", 0.2201, 0.9101, 0.0365], ["H", "2i", 0.3133, 0.443, 0.0555], ["H", "2i", 0.3611, 0.1118, 0.6592], ["H", "2i", 0.3847, 0.3936, 0.381], ["H", "2i", 0.4346, 0.7286, 0.9452], ["H", "2i", 0.461, 0.8485, 0.2778], ["H", "2i", 0.4713, 0.6792, 0.5426], ["H", "2i", 0.4862, 0.2208, 0.3879], ["N", "2i", 0.1151, 0.8286, 0.8646], ["N", "2i", 0.2089, 0.0362, 0.4169], ["N", "2i", 0.2423, 0.3107, 0.71]]}}, "measured": ["Measured at an unlisted temperature: a = 8.716 Å, b = 9.251 Å, c = 9.884 Å, α = 63.31°, β = 64.43° and γ = 72.77° (doi:10.1039/D4SC06851C; COD 1573309). The relaxed volume is 10.0% smaller. In the measured cell, the relaxed fractional coordinates put the farthest atom 0.52 Å from its measured place."], "notes_on_the_results": {"notes": ["DFT reaches this structure both by itself and after a learned potential has taken the relaxation's first steps. No distortion of lower symmetry was looked for, except any that an order of spins or orbitals brings, so the crystal may be unstable against one.", "Its volume ends 10% smaller and its cell's a ends 8% shorter than in the measured structure from which it began. The calculation leaves out thermal and zero-point expansion.", "The strongest bonds, judged by their lengths, form separate C₁₄H₁₅N₃ groups, and the shortest contact between those is H–H at 2.26 Å. Between atoms other than H it is C–C at 3.21 Å.", "No moments survive from a start with parallel spins.", "The band gap is indirect, from the zone-boundary point k = (0.5, 0.5, 0.5) to the zone-boundary point k = (0, 0.5, 0). The least direct gap lies at the zone-boundary point k = (0.5, 0.5, 0.5). Here k is in the reciprocal axes of the conventional cell.", "In our tests on crystals of molecules, so narrow a gap in r²SCAN+rVV10 was typically 25 to 40% narrower than HSE06's, which may itself be too narrow."]}, "run_times": {"relaxation_and_ground_state": ["The learned potential PET-MAD, first guess at the structure, which DFT may not use (64 atoms): 37 s on 4 vCPUs (Intel Xeon).", "r²SCAN+rVV10 single point, 2 runs (64 atoms, 3×3×3 k-mesh, spin-polarised): 10 to 27 s each on 16 vCPUs.", "r²SCAN+rVV10 relaxation, 5 runs (64 atoms): from 4 s (12 k-points, 2 steps) to 39 s (3×3×3 k-mesh, 13 steps) on 16 vCPUs, summing to 2.0 min.", "r²SCAN+rVV10 single point with band energies, 3 runs (64 atoms, 18 k-points): from 5 s (bands at 15 k-points) to 26 s (bands at 97 k-points) on 16 vCPUs, summing to 41 s.", "Together these used 55 vCPU-minutes."]}}